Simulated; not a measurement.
{"formula": "AgMgVCl6", "space_group": "P-31c", "property": "relaxed structure and formation energy", "method": {"name": "r²SCAN+U (U = 1 eV on V)", "program": "dft", "known_error": "On oxides and halides with a U in our tests, it missed measured formation enthalpies by 0.03 eV per atom and volumes by 1% on average. Its competing phases and elements may have used any of our builds. Put on one zero, their energies agreed within 0.13 meV per atom in nine of ten, but about one magnetic run in fifty ended in another state."}, "notes": ["A learned potential took the relaxation's first steps, and DFT finished it. No distortion of lower symmetry was looked for, except any that an order of spins or orbitals brings, so the crystal may be unstable against one.", "The hull is built from a list of measured and predicted phases of these elements, in the same method. Most of those were relaxed by a learned potential and then loosely by DFT, which in a few left the potential's cell as it was.", "The energies of the metals with a U, and of O₂, F₂ and Cl₂, each have a shift that is fitted to measured formation enthalpies.", "The formation energy is relative to fcc Ag, hcp Mg, V's fitted energy and Cl₂'s fitted energy.", "Our list of phases has no other structure of this formula, so none was compared.", "Its gap is called direct or indirect in the zone of the magnetic cell, which is twice as large as the crystal's primitive cell and folds its bands.", "In our tests on five chlorides and bromides, the gap in r²SCAN with a U was up to 1.5 eV too narrow.", "r²SCAN+U can choose the wrong magnetic order, or give one to a crystal that really has none."], "caution": "Some of these results are doubtful; see the notes after them.", "values": {"formation_energy_eV_per_atom": -1.512, "energy_above_hull_meV_per_atom": 8, "band_gap_eV": 1.28, "gap_is_direct": true, "least_direct_gap_eV": 1.28, "density_g_per_cm3": 3.23, "volume_Å3_per_atom": 22.63, "magnetic_order": "antiferromagnetic", "kind_of_order_is_decided_in_this_method": false, "net_moment_μB_per_formula_unit": 0.0, "dimensions_of_bonding": 3, "is_polar": false, "nearest_neighbours_Å": {"V–Cl": 2.4, "Mg–Cl": 2.5, "Ag–Cl": 2.76}, "neighbours": {"Ag": "6 Cl at 2.76 Å [AgCl₆ octahedron]", "Mg": "6 Cl at 2.50 Å [MgCl₆ octahedron, angles 82 to 93°]", "V": "6 Cl at 2.40 Å [VCl₆ octahedron, angles 86 to 92°]", "Cl": "1 V at 2.40 Å, 1 Mg at 2.50 Å and 1 Ag at 2.76 Å"}, "shortest_distances_of_other_pairs_Å": {"Mg–V": 3.64}, "lowest_mixture_of_other_formulas": [{"formula": "VCl3", "space_group": "P-1", "share_of_atoms": 0.444, "formation_energy_eV_per_atom": -1.493, "structure_is_from": "the Materials Project"}, {"formula": "MgCl2", "space_group": "R-3m", "share_of_atoms": 0.333, "formation_energy_eV_per_atom": -2.148, "structure_is_from": "the Materials Project"}, {"formula": "AgCl", "space_group": "Fm-3m", "share_of_atoms": 0.222, "formation_energy_eV_per_atom": -0.63, "structure_is_from": "the Materials Project"}], "energy_above_that_mixture_meV_per_atom": 8}, "structure": {"cell": {"a": 6.298, "c": 11.859}, "sites": [["Ag", "2b", 0, 0, 0], ["Mg", "2c", "1/3", "2/3", 0.25], ["V", "2d", "2/3", "1/3", 0.25], ["Cl", "12i", 0.0119, 0.3621, 0.6349]], "relaxed_in": "r²SCAN+U (U = 1 eV on V)", "before_relaxation": {"source": "a calculated one from the Alexandria database", "space_group": "P-31c", "cell": {"a": 6.323, "c": 12.016}, "sites": [["Ag", "2b", 0, 0, 0], ["Mg", "2c", "1/3", "2/3", 0.25], ["V", "2d", "2/3", "1/3", 0.25], ["Cl", "12i", 0.0137, 0.3669, 0.6353]]}}, "notes_on_the_results": {"notes": ["The lowest orders that were compared lie within 1 meV per magnetic atom of each other, so in this method the crystal would order only below about 10 K, if at all, unless other pairs of spins couple more strongly.", "Through its 6 Cl, Ag shares corners with 6 Mg and 6 V. Through its 6 Cl, Mg shares edges with 3 V, and corners with 6 Ag. Through its 6 Cl, V shares edges with 3 Mg, and corners with 6 Ag.", "The magnetic order is undecided, since the lowest states are too close to rank with confidence.", "The gap depends on the order: in r²SCAN+U and on the same k-points, another state, with a net moment of 2.0 μB per formula unit, has a gap that is 0.18 eV narrower.", "Occupations of the d shells' natural orbitals, out of 1 for each spin, with U = 1 eV on V: V, majority 0.99 × 2, 0.29 × 2, 0.13 and minority 0.23 × 2, 0.08, 0.07 × 2.", "The electrons with a U may settle in several states, and this is the lowest that a search found in this cell."]}, "run_times": {"relaxation_and_ground_state": ["The learned potential PET-OMat, first guess at the structure, which DFT may not use (18 atoms): 9 s on 4 vCPUs (AMD EPYC).", "r²SCAN+U single point (18 atoms, 32 k-points, spin-polarised): 60 s on 4 vCPUs (Intel Xeon).", "r²SCAN+U search for the lowest filling of the orbitals, 2 runs (spin-polarised, light settings): 45 s (36 atoms, 4 k-points) and 93 s (18 atoms, 12 k-points) on 4 vCPUs (Intel Xeon).", "r²SCAN+U single point, 4 runs (18 atoms, 32 k-points): from 12 s (light settings) to 25 s (spin-polarised, light settings) on 4 vCPUs (Intel Xeon), summing to 81 s.", "r²SCAN+U single point, 8 runs (spin-polarised): from 9 s (36 atoms, 16 k-points, light settings) to 1.7 min (36 atoms, 72 k-points) on 16 vCPUs, summing to 4.0 min.", "r²SCAN+U relaxation (18 atoms, 32 k-points, spin-polarised, 5 steps): 14 s on 16 vCPUs (Intel Xeon).", "r²SCAN+U single point with band energies, 2 runs (36 atoms, 72 k-points, spin-polarised): 1.8 min (bands at 35 k-points) and 3.3 min (bands at 60 k-points) on 16 vCPUs (Intel Xeon).", "Together these used 2.8 vCPU-hours."]}}